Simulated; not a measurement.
{"formula": "RbAuSe", "space_group": "Cmcm", "property": "relaxed structure and formation energy", "method": {"name": "r²SCAN+rVV10", "program": "our DFT code", "known_error": "On compounds with a large volume per atom in our tests, it missed measured formation enthalpies by 0.06 eV per atom and volumes by 1.7% on average. Its competing phases and elements may have used one too. Put on one zero, their energies agreed within 0.13 meV per atom in nine of ten, but about one magnetic run in fifty ended in another state."}, "notes": ["A learned potential took the relaxation's first steps, and DFT finished it. No distortion of lower symmetry was looked for, except any that an order of spins or orbitals brings, so the crystal may be unstable against one.", "The values with spin–orbit coupling rest on a further run, with no atom moved. All the others leave it out. In our tests on six compounds, our DFT code and VASP differed by 0.01 eV per atom on average in the coupling's effect on the formation energy.", "The hull is built from a list of measured and predicted phases of these elements, in the same method. Most of those were relaxed by a learned potential and then loosely by DFT, which in a few left the potential's cell as it was.", "In our tests the cohesive energies of 22 transition metals missed by 0.4 eV per atom on average, and a compound carries its elements' errors in proportion.", "The formation energy is relative to bcc Rb, fcc Au and trigonal Se.", "The gap in r²SCAN+rVV10 is typically 20 to 30% too narrow, by our tests.", "With spin–orbit coupling a gap in r²SCAN+rVV10 is usually too narrow, so it needn't be nearer the real one than the gap without."], "structure": {"cell": {"a": 6.719, "b": 8.348, "c": 6.688}, "sites": [["Rb", "4c", 0, 0.3686, 0.25], ["Au", "4a", 0, 0, 0], ["Se", "4c", 0, 0.788, 0.25]], "relaxed_in": "r²SCAN+rVV10", "before_relaxation": {"source": "a measured one from the Crystallography Open Database", "space_group": "Cmcm", "cell": {"a": 6.782, "b": 8.332, "c": 6.744}, "sites": [["Rb", "4c", 0, 0.369, 0.25], ["Au", "4a", 0, 0, 0], ["Se", "4c", 0, 0.7933, 0.25]]}}, "values": {"formation_energy_eV_per_atom": -0.816, "energy_above_hull_meV_per_atom": 0, "cohesive_energy_eV_per_atom": 3.26, "band_gap_eV": 2.1, "gap_is_direct": false, "least_direct_gap_eV": 2.41, "density_g_per_cm3": 6.4, "volume_Å3_per_atom": 31.26, "magnetic_order": "none", "formation_energy_with_spin_orbit_eV_per_atom": -0.8, "band_gap_with_spin_orbit_eV": 2.0, "least_direct_gap_with_spin_orbit_eV": 2.3, "dimensions_of_bonding": 3, "is_polar": false, "nearest_neighbours_Å": {"Au–Se": 2.43, "Rb–Se": 3.43}, "neighbours": {"Rb": "5 Se (2 at 3.43, 1 at 3.50 and 2 at 3.59 Å) and 2 Au at 3.50 Å", "Au": "2 Se at 2.43 Å (180° apart)", "Se": "2 Au at 2.43 Å (87° apart) and 5 Rb (2 at 3.43, 1 at 3.50 and 2 at 3.59 Å) [distorted SeAu₂Rb₅ pentagonal bipyramid]"}, "shortest_distances_of_other_pairs_Å": {"Au–Au": 3.34, "Rb–Rb": 4.0}, "lowest_mixture_of_other_formulas": [{"formula": "Rb3AuSe2", "space_group": "R-3c", "share_of_atoms": 0.5, "formation_energy_eV_per_atom": -1.085, "structure_is_by_analogy": true}, {"formula": "RbAuSe2", "space_group": "P4/mbm", "share_of_atoms": 0.333, "formation_energy_eV_per_atom": -0.691, "structure_is_by_analogy": true}, {"formula": "Au", "share_of_atoms": 0.167}], "energy_above_that_mixture_meV_per_atom": -43}, "measured": ["Measured at an unlisted temperature: a = 6.782 Å, b = 8.332 Å and c = 6.744 Å (Zeitschrift für Kristallographie 211, 549, 1996; COD 8103428). The relaxed volume is 1.6% smaller. In the measured cell, the relaxed fractional coordinates put every atom within 0.05 Å of its measured place.", "Measured: volume 31.76 Å³/atom (diffraction)."], "notes_on_the_results": {"notes": ["Another structure of this formula, one built by analogy with a form of RbAuTe, in space group Pmma, lies 5 meV per atom above the crystal, which counts as a tie, and has nearly the same volume.", "The relaxed crystal is itself among the listed phases, one from the Materials Project, and the Materials Project or the COD lists a sample in its space group.", "No moments survive from a start with parallel spins.", "The band gap is indirect, from the zone-boundary point k = (0, 1, 0) to a point near k = (0, 0.15, 0). The least direct gap lies at a point near k = (0, 0.15, 0). Here k is in the reciprocal axes of the conventional cell."]}, "run_times": {"relaxation_and_ground_state": ["Our DFT code, r²SCAN+rVV10 single point, 3 runs (6 atoms): from 6 s (36 k-points) to 13 s (60 k-points, spin-polarised) on 4 vCPUs (AMD EPYC), summing to 30 s.", "Our DFT code, r²SCAN+rVV10 relaxation (6 atoms, 60 k-points, 6 steps): 15 s on 4 vCPUs (AMD EPYC).", "Our DFT code, r²SCAN+rVV10 single point with band energies, 4 runs (6 atoms, 60 k-points): from 7 s (bands at 14 k-points) to 13 s (bands at 77 k-points) on 4 vCPUs (AMD EPYC), summing to 37 s.", "Our DFT code, r²SCAN+rVV10+SOC single point with band energies (6 atoms, 36 k-points, bands at 13 k-points): 14 s on 4 vCPUs (AMD EPYC).", "Our DFT code, r²SCAN+rVV10+SOC single point with band energies (6 atoms, 36 k-points, with a search for the band edges over many further k-points): 8 s on 16 vCPUs (AMD EPYC).", "Together these used 8.5 vCPU-minutes."]}}